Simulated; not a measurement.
{"formula": "Na4TiO4", "space_group": "P-1", "property": "large polarons", "method": {"name": "r²SCAN, by Fröhlich's model and Feynman's solution of it, from the band masses, the Born charges and the vibrations at Γ", "program": "dft", "known_error": "In our tests on six simple semiconductors and halides, the electrons' coupling lay within 20% of the value that follows from measurements in five (listed by Devreese, arXiv:cond-mat/0004497) and was half of it in CuCl (whose measured phonon we took from memory), and holes, edges of d or f bands and compounds of Pb, Bi or Po weren't tested."}, "notes": ["Masses are in electron masses, at the polar phonons' energy from each band edge, and α is the Fröhlich coupling. The model leaves out short-range forces, which can trap a carrier whatever its α.", "Here k is in the reciprocal vectors of the cell that is given.", "The remaining notes are on the crystal's structure and ground state.", "In a wide-gap oxide of Ti, V, Nb, Ta, Mo or W, the gap in r²SCAN is typically 0 to 15% below the measured edge of absorption, by our tests."], "caution": "The crystal's structure or ground state is in some doubt; see the notes after the results.", "values": {"electron_frohlich_coupling": 2.69, "electron_polaron_binding_meV": 158, "electron_polaron_mass_m_e": 1.1, "hole_frohlich_coupling": null, "hole_polaron_binding_meV": null, "hole_polaron_mass_m_e": null, "mean_longitudinal_polar_phonon_meV": 56}, "structure": {"cell": {"a": 5.728, "b": 5.74, "c": 8.65, "alpha": 81.75, "beta": 71.49, "gamma": 68.33}, "sites": [["Na", "2i", 0.0207, 0.266, 0.4351], ["Na", "2i", 0.1098, 0.7266, 0.1845], ["Na", "2i", 0.2583, 0.2424, 0.0114], ["Na", "2i", 0.4444, 0.2428, 0.6013], ["Ti", "2i", 0.342, 0.72, 0.7579], ["O", "2i", 0.1358, 0.5259, 0.8046], ["O", "2i", 0.2055, 0.9759, 0.6232], ["O", "2i", 0.3336, 0.4719, 0.3643], ["O", "2i", 0.3501, 0.842, 0.9374]], "relaxed_in": "r²SCAN", "starting_structure": "a calculated one from the Materials Project"}, "ground_state": {"method": "r²SCAN", "program": "dft", "energy_above_hull_meV_per_atom": 0, "magnetic_order": "none"}, "notes_on_the_results": {"notes": ["ε∞ is 2.69 and ε₀ is 6.27, and 1/ε∞ − 1/ε₀, as a mean over directions, is 0.212. The longitudinal polar modes that screen most lie between 32 and 99 meV. One mean stands for them only roughly.", "Electrons, at Γ: the conductivity mass is 0.62, and α uses ⟨√m⟩² = 0.62. Summed over the polar modes, α is 2.69, and with a mean phonon of 56 meV the length √(ħ/2mω) is 10.4 Å. The polaron is bound by 158 meV, and its mass is 1.1.", "Holes, at a point near k = (−0.19, 0.41, 0.41): the conductivity mass is 12, and α uses ⟨√m⟩² = 13. Summed over the polar modes, α is 12.48, and with a mean phonon of 56 meV the length √(ħ/2mω) is 2.2 Å. The polaron is bound by 1090 meV, and its mass is 5500. By direction and band, the masses run from about 6.8 to 23 or more, so one mass stands for them only roughly. The polaron's binding and mass are unsure, since so strongly coupled a carrier may well trap itself and hop, which a large polaron's model doesn't describe. None of these numbers for the holes counts as a value, since in r²SCAN another valley at a point near k = (0.5, 0.58, 0.25), or a flat stretch of the band, lies within 0.05 eV of their edge, and the model leaves that out.", "The remaining notes are on the crystal's structure and ground state.", "Learned potentials relaxed some other structures of this formula and put them higher, and DFT didn't calculate them, so one may still be lower."]}, "run_times": {"this_property": ["r²SCAN DFPT Γ-point phonons, permittivity and Born charges with their ground state (18 atoms, 40 k-points, further k-points of its own for the field's response): 60 s on 16 vCPUs (Intel Xeon).", "r²SCAN single point with band energies, 2 runs (18 atoms, 40 k-points): 15 s (bands at 189 k-points) and 50 s (bands at 393 k-points) on 16 vCPUs (Intel Xeon).", "r²SCAN single point with band energies, 3 runs (18 atoms, 40 k-points): from 15 s (bands at 1 k-point) to 20 s (bands at 15 k-points) on 4 vCPUs (Intel Xeon), summing to 52 s.", "Together these used 37 vCPU-minutes."]}}